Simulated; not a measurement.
{"material": "amorphous B₀.₈Si₀.₂O₁.₆ on 4H-SiC", "family": "amorphous insulators on GaN and silicon carbide", "design": {"channel": "4H-SiC", "host": "B", "guest": "Si", "share": 0.2, "nitrogen": 0}, "what": "band alignment of amorphous B₀.₈Si₀.₂O₁.₆ on 4H-SiC(0001)", "method": "The line-up is the mean of 10 stacks in r²SCAN, and the insulator's edges are the median of 6 vibrating cells in dielectric-dependent PBE0. All were quenched with the learned potential PET-MAD. The channel's edges are HSE06's, with spin–orbit coupling. The code is our DFT code, but for the channel's lattice and spin–orbit shift and the permittivity, which are VASP's. The interfaces are abrupt, with no interlayer. A stack has a gap if r²SCAN gives it over 0.3 eV at its one k-point. The others are averaged in, and the barriers are unsound if they are the majority. The optical permittivity is from r²SCAN in VASP.", "check_against_measurements": {"summary": "Barriers for holes were compared with 18 photoemission values from three groups, mostly of simple oxides on GaN. A change of insulator within one group's values was 0.63 eV off, against 1.03 eV for predicting no change, but among the metal oxides alone it was hardly better than predicting no change. Barriers for electrons failed the same check (1.6 eV off, no better than no change), and oxynitrides, the interface's own dipole and the other properties are unchecked.", "properties": {"barrier for holes": {"bar": "missed, with an error in a change of 0.63 eV, where 0.5 was allowed and predicting no change gives 1.03", "least_change_taken_as_resolved": "0.65 eV"}}, "failed": {"barrier for electrons": "an error in a change of 1.63 eV, against a bar of 0.50 and 1.60 for predicting no change"}}, "known_limit": "Against 12 measured cases on GaN and SiC, ten of this method's conduction edges were within about 0.8 eV, as often high as low. MgO's was about 3 eV too low, and that of an oxide of Al and Ti 1.5 eV too high. So a change in the barrier for electrons between insulators was no better than predicting none.", "caveats": ["By our own rule, a cell is partly crystallised if its cations' strongest Bragg peak is over half a perfect crystal's. Glassy ones have 0.15 to 0.4 of it, and some lie between.", "The hybrid's gaps of these glasses can miss those of real films by about 2 eV either way. Silica's is 9.9 eV against a measured 8.9 (Afanas'ev and Stesmans, 2000), and MgO's barriers on GaN are 2.3 eV for holes and 0.1 for electrons, against a measured 1.2 and 2.8 (Supardan and colleagues, 2019)."], "percent_of_stacks_with_a_gap": 90.0, "channel_gap_ev": 3.137, "values": {"electron_barrier_ev": 3.754, "hole_barrier_ev": 3.493, "insulator_gap_ev": 10.384, "density_g_cm3": 1.681, "optical_permittivity": 1.969}, "standard_errors_of_sampling": {"electron_barrier_ev": 0.146, "hole_barrier_ev": 0.211, "insulator_gap_ev": 0.21, "density_g_cm3": 0.036, "optical_permittivity": 0.025}, "partly_crystallised_but_counted_with_the_rest": {"stacks": "0 of 10", "cells_of_the_glass": "0 of 6"}, "definitions": "The barrier for holes is the channel's valence edge less the insulator's, and that for electrons is the insulator's conduction edge less the channel's. By our own rule, the glass's valence edge passes over one filled level for every 20 anions, which in oxides usually puts it 0.2 to 0.7 eV under the highest, and with nitrogen can put it further. Its conduction edge passes over up to as many empty levels that are spread over fewer than ten atoms.", "run_times": ["r²SCAN and HSE06 on the channel's crystal in our DFT code (8 atoms): 8 s on 16 vCPUs (Intel Xeon).", "melt, quench and vibrations of the glass with PET-MAD, 6 runs (130 atoms): 3,027 to 3,882 s each on 4 vCPUs (AMD EPYC).", "r²SCAN relaxation of the glass in our DFT code, 6 runs (130 atoms): 197 to 810 s each on 16 vCPUs (AMD EPYC, Intel Xeon).", "levels of the glass in our DFT code, once with HSE06 and twice with dielectric-dependent PBE0, 6 runs (130 atoms): 247 to 446 s each on 16 vCPUs (AMD EPYC).", "melt and quench of the insulator on the channel with PET-MAD, 10 runs (297 atoms): 1,254 to 2,133 s each on 16 vCPUs (AMD EPYC, Intel Xeon).", "r²SCAN relaxation of the stack in our DFT code, 10 runs (393 atoms): 290 to 465 s each on 16 vCPUs (Intel Xeon)."]}